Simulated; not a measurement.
{"step": "W((CH3)3CN)2(CH3NCH2)(N(CH3)2)* → W((CH3)3CN)2(N(CH3)2)* + CH3NCH2*", "face": "W(110)", "about": "Part of a network of reactions for the thermal atomic layer deposition of W on itself. The slab was cut from the crystal at rev-vdW-DF2's lattice (a = 3.172 Å), and is 6.7 Å thick, with its lowest 50% of atoms held. In rev-vdW-DF2's tests of this slab with Cl, CO and an adatom, a finer k-mesh than the energies' moved an energy of adsorption by up to 0.04 eV (2.1%), a wider cell (where the site was the same) by 0.010 eV (0.5%), and more held layers by 0.02 eV (0.8%), where the percentages are of those energies' mean size.", "method": "Plane-wave PAW DFT in our DFT code. rev-vdW-DF2 made the structures and vibrations, from starts that learned potentials proposed, and r²SCAN+rVV10, optB88-vdW and RPBE are single points on those structures. optB88-vdW is close kin to rev-vdW-DF2, so their agreement shows little, and RPBE has no dispersion, so it binds large fragments too weakly. A star marks what is adsorbed. Each fragment is alone in its cell on a clean face, where a film that grows is crowded and rough. Energies are electronic, with no zero-point energy unless they say so. The slab is W100, with its lowest 50 atoms held, in a cell of 1.78 nm² by 25 Å, with a dipole correction. Its k-mesh is 2×2 shifted for structures and 3×3 shifted for energies, which are extrapolated from a Gaussian smearing of 0.2 eV. Each energy had a search for lower electronic states. rev-vdW-DF2's also tested for a magnet, and the other methods have spin only where it found one. Wavenumbers are with the slab held still, so by the reduced mass the stretch of a bond to one of its atoms is too low, by up to about half where that atom is much the lighter. Reactants and products are each at their lowest found, and apart, from runs that aren't among those timed here. Atoms count as bonded within 1.22 times the sum of their covalent radii plus 0.1 Å, and hollows of different stacking aren't told apart.", "search": "The learned potential PET-MAD began 18 scans and 40 guesses with the bonds half made, and refined the lowest, which it also tried at 24 other places. Another learned potential climbed from 32 copies of the lowest tops. DFT tried 4 of the lowest paths, and a lower one may exist. Moves between sites and conformers are taken to be faster than the step. One calculator jumped between all these structures, which is the likely cause of any warning on its trajectory's energy.", "known_errors": ["Against 15 barriers of small molecules on Ru, Rh, Ir and NiAl, derived from measurements (three are those of functionals that match molecular beams, one of them RPBE), the mean absolute error was 0.41 eV (46% of the mean size) in rev-vdW-DF2, 0.50 (55%) in r²SCAN+rVV10, 0.35 (39%) in optB88-vdW and 0.16 (18%) in RPBE. On average rev-vdW-DF2 put the 7 from the gas 0.56 eV (77%) too low, the 5 splittings on the surface 0.29 eV (31%) too low and the 3 recombinations 0.28 eV (22%) too high. In rev-vdW-DF2, 29 differences between them of over 0.2 eV (0.87 on average) were 58% off, and 86% had the right sign. So rev-vdW-DF2 missed our pass mark (0.2 eV and 25%, with differences under 50% off and 85% right in sign). RPBE met it. Trends between faces are barely tested. No measured case had a halogen, a precursor or a large ligand, or was on Mo or a silicide.", "In all 26 whole reactions that were checked against tabulated enthalpies (of metal halides, carbonyls and RuO₄), all four methods put the way from the gaseous precursor to the film too far uphill, by a mean 1.6 to 1.9 eV a molecule (47% to 57% of the mean size). Their spread doesn't show this error, and how it's shared among the steps is unknown.", "A random 162 steps were searched again on PET-MAD alone, about three times as hard and from another seed. In rev-vdW-DF2 its top was over 0.1 eV lower (about 14% of a typical barrier) in 24, and that much higher in 11. Only 10 of the lower ones were converged saddles that lead to the products, and those were at most 0.5 eV lower.", "As a test of the program alone, VASP made r²SCAN+rVV10 single points on the same structures for 1099 steps of smaller fragments without spin. Its barriers differed from our DFT code's by a mean 0.004 eV (0.6% of their mean size), and by at most 0.03."], "outcome": "The top is a saddle that was converged on DFT's forces, with a negative curvature along its mode. DFT relaxations from its two sides gave the structures before and after it. Those could stop at 0.05 eV/Å, so either may be a shelf and no true minimum.", "top_above_the_reactants_eV": {"rev-vdW-DF2": 0.36, "r²SCAN+rVV10": 0.41, "optB88-vdW": 0.37, "RPBE": 0.2, "range": "0.21 eV, 63% of their mean size (0.05 eV without RPBE)"}, "reaction_energy_eV": {"rev-vdW-DF2": -0.83, "r²SCAN+rVV10": -0.97, "optB88-vdW": -0.74, "RPBE": -1.24, "range": "0.50 eV, 53% of their mean size (0.23 eV without RPBE)", "signs": "agree"}, "rates": {"about": "By transition-state theory, at kT/h over the highest in free energy of the top and the two sides, with no tunnelling, diffusion or count of equivalent paths. Where two fragments meet, a constant is per site, and is to be multiplied by both coverages. The adsorbate's atoms vibrate harmonically on a rigid slab, with imaginary modes and those under 50 cm⁻¹ raised to that, which understates the entropy of what is loosely bound.", "°C": [200, 300, 400], "forward": {"rev-vdW-DF2_zero_point_change_to_the_top_eV": -0.05, "rev-vdW-DF2_prefactor_over_the_top_at_300_°C_per_s": "1.9e+13", "log10_rate_constant_per_s": {"rev-vdW-DF2": [10.0, 10.6, 11.0], "r²SCAN+rVV10": [9.5, 10.2, 10.7], "optB88-vdW": [9.9, 10.5, 11.0], "RPBE": [11.7, 12.0, 12.2], "range": [2.2, 1.8, 1.5], "range_without_RPBE": [0.5, 0.4, 0.3]}}, "backward": {"rev-vdW-DF2_zero_point_change_to_the_top_eV": -0.05, "rev-vdW-DF2_prefactor_over_the_top_at_300_°C_per_s": "4.0e+12", "log10_rate_constant_per_s": {"rev-vdW-DF2": [0.4, 2.6, 4.1], "r²SCAN+rVV10": [-1.6, 0.9, 2.7], "optB88-vdW": [1.3, 3.3, 4.7], "RPBE": [-2.2, 0.4, 2.2], "range": [3.5, 2.9, 2.5], "range_without_RPBE": [2.9, 2.4, 2.0]}}}, "in_rev-vdW-DF2": {"apart": {"W((CH3)3CN)2(CH3NCH2)(N(CH3)2)*": "W to 4 W; C to 3 W; N to 1 W (×3)", "W((CH3)3CN)2(N(CH3)2)*": "W to 4 W; C to 1 W; H to 1 W; N to 2 W; N to 1 W", "CH3NCH2*": "C to 3 W; H to 1 W; N to 2 W"}, "along_the_path": {"before": {"eV_against_the_top_on_the_structures_mesh": -0.19, "parting_W1–C2_Å": 2.62, "bonded": "W to 4 W; C to 1 W; N to 2 W; N to 1 W (×2)"}, "top": {"eV_against_the_top_on_the_structures_mesh": 0.0, "parting_W1–C2_Å": 3.21, "bonded": "W to 4 W; C to 3 W; N to 2 W; N to 1 W (×2)"}, "after": {"eV_against_the_top_on_the_structures_mesh": -0.12, "parting_W1–C2_Å": 3.44, "bonded": "W to 3 W; C to 3 W; H to 1 W; N to 2 W; N to 1 W (×2)"}}, "at_the_top": {"bonds_to_the_slab_Å": {"W1–W(s)": [2.65, 2.79, 2.9, 3.36], "C2–W(s)": [2.33, 2.52, 2.56], "N5–W(s)": [2.1, 2.23], "N23–W(s)": [2.05], "N37–W(s)": [2.02]}, "own_bonds_Å": {"C2–N5": 1.46, "N5–C6": 1.47, "C10–C14": 1.53, "C14–C15": 1.53, "C14–C19": 1.54, "W1–N23": 1.94, "C14–N23": 1.49, "C24–C28": 1.53, "C28–C29": 1.53, "C28–C33": 1.54, "W1–N37": 1.94, "C28–N37": 1.48, "W1–N42": 2.0, "C38–N42": 1.46, "N42–C43": 1.46}, "bader_charge_e": -1.76, "bader_charges_e": {"W1": 1.39, "C2": -0.15, "N5": -1.14, "C6": 0.32, "C10": -0.0, "C14": 0.36, "C15": 0.02, "C19": 0.01, "N23": -1.2, "C24": 0.0, "C28": 0.36, "C29": 0.01, "C33": 0.01, "N37": -1.16, "C38": 0.31, "N42": -1.11, "C43": 0.33}, "work_function_eV": {"clean": 5.04, "with_it": 3.59}, "d_band_centre_of_the_bonded_atoms_when_clean_eV": 0.01, "largest_move_of_a_slab_atom_Å": 0.27, "wavenumbers_cm-1": "273i 51 63 67 74 90 97 106 109 123 129 136 144 147 154 178 193 200 216 223 229 232 239 252 264 267 273 283 286 303 309 321 344 359 366 369 384 388 393 407 413 468 485 505 509 524 530 572 640 776 780 863 864 876 895 898 902 905 933 950 969 976 979 1005 1007 1016 1028 1044 1053 1094 1102 1105 1125 1133 1138 1154 1180 1187 1194 1199 1224 1283 1287 1296 1324 1329 1351 1354 1377 1379 1380 1386 1391 1396 1401 1406 1414 1416 1420 1423 1427 1428 1433 1438 1441 1446 1449 1453 1457 2537 2678 2728 2800 2813 2842 2844 2873 2882 2898 2908 2919 2941 2942 2944 2950 2957 2965 2968 2987 2999 3005 3010 3013 3015 3021 3026 3034 3058", "structure_Å": "W1 0.00 0.00 2.31; C2 1.35 2.86 1.76; H3 1.04 1.96 2.38; H4 0.94 3.69 2.39; N5 2.80 2.87 1.66; C6 3.50 3.09 2.93; H7 4.58 3.16 2.75; H8 3.15 4.02 3.40; H9 3.31 2.24 3.62; C10 4.02 -1.16 3.13; H11 4.65 -1.50 3.97; H12 4.17 -0.09 2.98; H13 4.40 -1.73 2.24; C14 2.54 -1.50 3.38; C15 2.36 -3.02 3.44; H16 2.93 -3.45 4.29; H17 2.74 -3.50 2.52; H18 1.30 -3.29 3.54; C19 2.16 -0.87 4.73; H20 2.70 -1.36 5.55; H21 1.08 -0.97 4.92; H22 2.43 0.20 4.74; N23 1.70 -0.94 2.29; C24 -2.33 -3.55 2.94; H25 -3.10 -3.70 2.14; H26 -2.76 -4.10 3.79; H27 -1.38 -4.03 2.66; C28 -2.15 -2.07 3.28; C29 -3.54 -1.42 3.40; H30 -4.16 -1.99 4.11; H31 -3.48 -0.38 3.74; H32 -4.08 -1.44 2.43; C33 -1.44 -1.98 4.64; H34 -2.06 -2.45 5.42; H35 -0.47 -2.50 4.61; H36 -1.28 -0.93 4.92; N37 -1.38 -1.37 2.23; C38 -2.18 1.86 3.45; H39 -2.12 2.95 3.23; H40 -2.76 1.73 4.39; H41 -2.74 1.39 2.63; N42 -0.84 1.29 3.58; C43 -0.14 1.92 4.69; H44 0.90 1.58 4.75; H45 -0.64 1.68 5.65; H46 -0.14 3.02 4.59; W(s) -1.14 -1.20 0.24; W(s) -1.97 1.47 0.02; W(s) 1.72 -1.09 0.25; W(s) 0.72 1.44 0.03; W(s) -0.09 4.05 0.06; W(s) 2.67 4.14 -0.01; W(s) 3.57 1.52 0.06"}}, "notes": ["Whatever has over nine atoms other than H is in a wider cell than the rest. Each energy is taken against its own cell's clean slab."], "run_times": ["a search for a fragment's poses with the learned potential PET-MAD (146 atoms): 1,835 s on 16 vCPUs (Intel Xeon).", "a search for a step's saddles with the learned potential PET-MAD (146 atoms): 1,918 s on 16 vCPUs (AMD EPYC).", "rev-vdW-DF2 search for a saddle and its ends in our DFT code, with the learned potential PET-MAD choosing the steps, 2 runs (146 atoms): 921 to 2,650 s each on 16 vCPUs (AMD EPYC).", "rev-vdW-DF2 relaxation of a slab in our DFT code (100 atoms): 89 s on 16 vCPUs (AMD EPYC).", "rev-vdW-DF2 single point on a slab in our DFT code, with a search for lower electronic states, 3 runs (100 to 146 atoms): 66 to 1,211 s each on 16 vCPUs (AMD EPYC, Intel Xeon).", "r²SCAN+rVV10 single point on a slab in our DFT code, with a search for lower electronic states, 2 runs (100 to 146 atoms): 342 to 385 s each on 16 vCPUs (AMD EPYC).", "optB88-vdW single point on a slab in our DFT code, with a search for lower electronic states, 2 runs (100 to 146 atoms): 130 to 138 s each on 16 vCPUs (AMD EPYC).", "RPBE single point on a slab in our DFT code, with a search for lower electronic states, 2 runs (100 to 146 atoms): 128 to 159 s each on 16 vCPUs (AMD EPYC, Intel Xeon).", "searches for saddles and their ends with a learned potential, and not DFT (146 atoms): 29 s on one shared H100.", "rev-vdW-DF2 force constants of an adsorbate by finite differences in our DFT code, 8 runs (146 atoms): 989 to 5,247 s each on 16 vCPUs (AMD EPYC, Intel Xeon)."]}